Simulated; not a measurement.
{"formula": "C8H4BrNO3", "space_group": "Pna2_1", "property": "refractive index and optical absorption", "method": {"name": "r²SCAN+rVV10 by independent particles, moved to HSE06's gap, without excitons, local fields, phonons or spin–orbit coupling", "program": "dft", "known_error": "In our tests on three crystals of molecules or rare-gas atoms the refractive index was 6 to 9% too high, partly because their relaxed cells are denser than the measured ones."}, "notes": ["The onsets rest on HSE06's gap, which is too narrow in such crystals, and leave out excitons, which lower a real edge and so take back much of that error, or reverse it. In our two tests, that gap lay 0.3 and 0.4 eV above the measured edge of absorption.", "Coordinates of k are in the reciprocal axes of the conventional cell.", "The remaining notes are on the crystal's structure and ground state.", "In a crystal of molecules, the gap in r²SCAN+rVV10 was typically 35 to 45% narrower than by G₀W₀ in our tests."], "values": {"refractive_index_at_long_wavelengths": 1.86, "electronic_permittivity": 3.48, "refractive_index_at_589_nm": 1.93, "refractive_index_at_589_nm_by_polarisation": {"along a": 1.94, "along b": 1.93, "along c": 1.93}, "birefringence_at_long_wavelengths": 0.024, "birefringence_at_589_nm": 0.019, "abbe_number": 16, "onset_of_direct_absorption_at_1_per_μm_eV": 3.58, "onset_above_band_gap_eV": 0.0, "onset_of_direct_absorption_at_10_per_μm_eV": 3.61, "direct_absorption_at_589_nm_per_μm": 0, "efficiency_of_an_ideal_solar_cell_0.5_μm_thick_by_direct_absorption_percent": 1.0}, "structure": {"cell": {"a": 24.626, "b": 5.996, "c": 5.08}, "sites": [["C", "4a", 0.0281, 0.2029, 0], ["C", "4a", 0.092, 0.8977, 0.0698], ["C", "4a", 0.0931, 0.2318, 0.3507], ["C", "4a", 0.1151, 0.0242, 0.2859], ["C", "4a", 0.115, 0.357, 0.5562], ["C", "4a", 0.1586, 0.2725, 0.6971], ["C", "4a", 0.159, 0.9392, 0.4274], ["C", "4a", 0.1802, 0.064, 0.6311], ["H", "4a", 0.0325, 0.4599, 0.259], ["H", "4a", 0.0979, 0.5175, 0.6083], ["H", "4a", 0.1757, 0.7785, 0.374], ["H", "4a", 0.1757, 0.369, 0.8576], ["O", "4a", 0.0093, 0.7264, 0.3668], ["O", "4a", 0.0502, 0.0027, 0.932], ["O", "4a", 0.1058, 0.7163, 0.9948], ["N", "4a", 0.0493, 0.3092, 0.209], ["Br", "4a", 0.2394, 0.9464, 0.8246]], "relaxed_in": "r²SCAN+rVV10", "starting_structure": "a measured one from the Crystallography Open Database"}, "ground_state": {"method": "r²SCAN+rVV10", "program": "dft", "energy_above_hull_meV_per_atom": 232, "magnetic_order": "none"}, "notes_on_the_results": {"notes": ["Every transition is moved up by 0.75 eV, which makes the least direct gap 3.58 eV, as in HSE06. That is also its band gap.", "The transition across r²SCAN+rVV10's least direct gap, at the zone-boundary point k = (0.5, 0.5, 0.5), is weak: its Kane energy 2|p|²/m is 0.02 eV, as a mean over polarisations (0.06 along a, 0.00 along b and 0.00 along c). Several states lie at each end, and the Kane energy is summed over those at one end. The first transition at that point whose mean Kane energy is 1 eV or more lies 0.04 eV higher. But absorption is strong just above that gap, so the transition across the least direct gap doesn't describe the edge.", "The polarisations' onsets lie close together: their spread, from where one reaches 1 per μm to where all do, is 0.02 eV.", "Up to 11 eV, the mean ε₂, smoothed by 0.1 eV, has 6 peaks, of which the lowest in energy and the most prominent are 1.5 at 3.7 eV, 6.6 at 5.0 eV, 2.2 at 7.4 eV and 3.1 at 9.4 eV."]}, "run_times": {"this_property": ["HSE06 single point with band energies (68 atoms, 18 k-points, bands at 6 k-points): 77 s on 32 vCPUs (Intel Xeon).", "r²SCAN+rVV10 single point with independent-particle optics (68 atoms, 24 k-points, 12-point k-mesh for the optics, 306 bands, k·p interpolation between the k-points): 93 s on 16 vCPUs (Intel Xeon).", "r²SCAN+rVV10 single point with independent-particle optics (68 atoms, 24 k-points, 1 k-point for the optics, 98 empty bands): 66 s on 16 vCPUs (Intel Xeon).", "Together these used 83 vCPU-minutes."]}}